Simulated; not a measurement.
{"material": "amorphous SiO₂/largely crystalline HfO₂ with an oxide layer of 75% Ti and 25% Yb", "family": "dipole layers between amorphous silica and largely crystalline hafnia", "design": {"dopant": "Ti", "codopant": "Yb", "share": 25}, "added_cations_1e14_per_cm2": {"Ti": 5.44, "Yb": 1.81}, "method": "Learned potentials made this structure. NEP89 quenched the two films, and PET-MAD relaxed them, and then, with every mass set to 25 u, melted the middle of the stack at 5000 K, held it at 3200 K for 4.5 ps, cooled it to 1400 K in 9 ps and then to 100 K, and relaxed it. r²SCAN in VASP at 420 eV (PAW, Γ point, dipole correction) then relaxed it for up to 12 steps, towards 0.12 eV/Å. Atoms tagged 0 stayed where the potentials put them, and those tagged 2 moved as one body. A threshold shift is the vacuum step of a blank, which is the same stack with a layer of HfO₂, less this stack's. The learned potential is poor for open 4f shells, so it melted Lu in place of Yb, and only the DFT relaxation tells the two apart. There Yb is trivalent, with its 4f electrons held in the core, so their levels are left out of the gap. Our DFT code has no PAW file of Eu, Gd or Yb with 4f in the core, so VASP calculated these cells. The undoped ones are our DFT code's.", "check_against_measurements": "This method missed its check: for six elements, differences between mean shifts were 0.32 V off, where 0.25 was allowed and predicting no change gives 0.44. That supports a large change's direction, and not its size. The other quantities are unchecked. Measured with Ti alone, in other stacks: about +0.25 V for 1 nm of its oxide (Maeng et al., Applied Physics Letters 96, 082905, 2010). No measured shift was compared for Yb.", "limits": "There is no silicon channel, gate metal or fixed charge, and the layer was put at the interface by hand. The potentials have no explicit long-range electrostatics. PET-MAD's energies favour large dipoles more than r²SCAN's do, so it probably exaggerates differences between layers. The slab's free faces can set its gap. The melt's height is fixed by an assumed volume for each oxide, which the added thickness mostly repeats.", "note": "This is one small glass. Its step scatters from glass to glass by 0.6 to 1.2 V, depending on the layer, so only the mean of many is a prediction. A state's shares are of its weight inside VASP's PAW spheres, and another division would give other shares.", "zero_of_the_shifts": "The blank only adds HfO₂ to HfO₂, which should shift nothing, yet its vacuum step lies 0.26 ± 0.05 V from that of the stack with no layer, for an unknown cause. So the zero of these shifts is unsure by about that much, and those from the blank were mostly more negative than the measured ones. This layer's mean shift is negative from the blank and positive from the stack with no layer, so the calculation doesn't show which way it moves a threshold.", "threshold_shift_of_all_cells_V": {"mean": -0.087, "standard_error": 0.07, "cells": 126, "mean_from_the_stack_with_no_layer": 0.182}, "r2SCAN": {"vacuum_step_hafnia_less_silica_eV": -0.935, "slab_gap_eV": 2.714, "highest_filled_state_shares": {"O": 0.94, "Si": 0.0, "Hf": 0.06, "Ti": 0.0, "Yb": 0.0}, "lowest_empty_state_shares": {"O": 0.09, "Si": 0.0, "Hf": 0.03, "Ti": 0.86, "Yb": 0.01}, "threshold_shift_V": -0.767, "largest_force_left_eV_per_angstrom": 0.353, "dopants": {"Ti": {"effective_coordination_number": 4.37, "oxygen_bond_angstrom": 1.874, "share_of_its_oxygens_on_Si": 0.36, "share_of_its_oxygens_on_Hf": 0.55}, "Yb": {"effective_coordination_number": 6.54, "oxygen_bond_angstrom": 2.247, "share_of_its_oxygens_on_Si": 0.29, "share_of_its_oxygens_on_Hf": 0.79}}, "Si_O_Si_bridges": 42, "oxygens_on_one_Si": 12, "O_O_bonds": 0}, "structure_from_the_learned_potentials": {"cell_angstrom": [10.5, 10.5, 29.0], "elements": "O O O O O Si Si Si Si O Si Si O O O O O O O O Si Si O O Si Si O O O O Si O O Si Si O O Si O O Si Si Si Si O Si O O O O O O Si Si O O O Si O O O O O Si O O O O O Si O O Hf O Hf Hf Hf Hf O O O O O O O O O O O Hf O O O O O O O O O O O O O O Hf Hf Hf O O O O O Hf Hf Hf O O O O O Hf Hf Hf Hf Hf Hf O Hf O Hf Hf O O O O O Hf Hf O O Hf O O O Ti O O Ti Yb O O O Ti Ti O O O O O O O O Ti Yb Ti O O", "tags": "01101001111001001110010101100011110000111111101110000111000000000011100122111121112121122122212112121221121221212121121212212222112211112122211211111111111111111111111", "positions_angstrom": [[1.5, 6.109, 8.623], [0.065, 10.088, 12.213], [0.02, 7.773, 13.525], [9.453, 1.032, 5.296], [6.26, 6.121, 16.036], [4.208, 8.184, 6.301], [9.647, 2.476, 6.091], [5.24, 6.885, 13.132], [0.962, 6.737, 12.679], [3.609, 9.492, 10.464], [8.09, 4.838, 9.462], [3.072, 6.487, 8.489], [7.533, 4.379, 7.992], [0.132, 8.133, 9.95], [8.498, 3.562, 5.677], [2.8, 2.696, 7.615], [2.504, 1.76, 9.986], [1.262, 3.858, 10.716], [4.676, 7.95, 12.087], [9.347, 2.106, 7.654], [7.524, 4.675, 6.406], [10.32, 4.209, 11.377], [7.769, 8.031, 7.735], [4.012, 3.995, 10.571], [6.704, 9.218, 7.764], [0.039, 6.85, 8.966], [4.83, 1.194, 13.07], [3.265, 4.152, 5.531], [8.193, 6.123, 6.021], [9.105, 8.671, 5.495], [2.664, 3.089, 10.922], [9.016, 3.86, 10.41], [9.146, 0.273, 9.791], [5.496, 4.458, 11.128], [9.963, 10.041, 5.807], [0.976, 9.902, 5.288], [5.645, 8.907, 6.579], [2.952, 1.328, 8.48], [6.639, 5.119, 10.176], [2.81, 2.696, 12.488], [1.408, 5.264, 15.268], [3.431, 7.99, 11.083], [6.115, 1.539, 12.112], [3.296, 1.611, 13.575], [9.174, 6.032, 9.356], [2.338, 2.895, 6.058], [5.947, 0.489, 10.915], [3.61, 6.818, 9.984], [6.52, 7.65, 13.786], [3.351, 7.867, 7.654], [0.69, 3.065, 5.926], [9.98, 10.101, 7.429], [4.397, 5.188, 6.169], [4.961, 10.211, 9.865], [5.891, 9.1, 9.168], [4.364, 4.6, 16.815], [5.934, 4.643, 5.966], [2.359, 10.478, 5.903], [3.961, 5.355, 7.737], [3.424, 9.337, 5.481], [2.252, 0.192, 7.535], [2.692, 1.472, 5.308], [4.458, 0.77, 8.743], [8.807, 7.499, 6.628], [10.143, 7.243, 7.491], [4.354, 6.725, 5.554], [8.446, 8.279, 11.881], [9.99, 3.371, 12.707], [5.406, 5.455, 12.395], [9.003, 0.622, 8.211], [7.481, 0.161, 7.781], [2.08, 7.662, 11.936], [3.956, 4.89, 23.283], [5.106, 3.139, 23.708], [6.564, 8.623, 15.807], [3.497, 9.795, 16.756], [3.008, 3.026, 16.827], [7.509, 8.583, 19.564], [10.356, 3.149, 23.712], [9.292, 3.403, 19.73], [4.691, 10.397, 18.164], [1.24, 2.995, 20.177], [2.664, 3.147, 23.659], [0.064, 5.968, 15.885], [5.427, 4.89, 21.894], [10.411, 1.237, 18.291], [5.649, 2.384, 17.019], [5.426, 8.392, 21.892], [10.353, 10.148, 23.707], [1.979, 1.433, 19.238], [7.911, 10.146, 23.658], [7.953, 8.396, 21.7], [5.427, 1.394, 21.889], [4.651, 7.995, 16.824], [2.661, 10.144, 23.655], [8.445, 7.88, 15.212], [6.884, 6.641, 20.017], [2.705, 1.399, 21.7], [1.454, 10.163, 20.03], [2.704, 8.398, 21.695], [2.125, 8.511, 17.878], [5.103, 10.143, 23.705], [5.101, 6.641, 23.707], [3.768, 2.35, 18.934], [0.504, 4.721, 19.4], [1.292, 10.149, 22.182], [9.166, 0.977, 16.522], [7.954, 4.895, 21.702], [10.352, 6.645, 23.708], [1.764, 3.732, 15.395], [7.909, 6.649, 23.658], [1.597, 4.018, 17.941], [6.545, 3.143, 22.182], [8.958, 1.39, 19.707], [1.295, 3.149, 22.184], [8.361, 5.447, 13.636], [6.582, 3.077, 19.996], [7.956, 1.398, 21.701], [6.608, 10.284, 20.036], [7.913, 3.146, 23.659], [7.721, 4.765, 19.588], [3.954, 8.392, 23.28], [9.204, 8.396, 23.286], [5.63, 1.5, 18.87], [6.541, 6.642, 22.183], [9.207, 4.895, 23.286], [2.66, 6.648, 23.651], [3.959, 1.392, 23.283], [7.372, 8.163, 17.627], [8.33, 3.372, 13.785], [6.542, 10.144, 22.182], [0.176, 8.398, 21.896], [2.275, 0.383, 13.631], [7.788, 1.302, 18.177], [9.346, 5.822, 18.867], [10.199, 8.037, 17.523], [9.208, 1.398, 23.287], [0.579, 8.479, 19.332], [0.177, 1.401, 21.896], [2.705, 4.892, 21.698], [1.29, 6.646, 22.179], [1.093, 6.637, 19.994], [2.413, 6.23, 16.219], [0.175, 4.897, 21.894], [8.481, 7.258, 13.48], [7.505, 10.458, 15.865], [1.627, 5.702, 13.722], [6.174, 4.189, 16.426], [8.674, 6.453, 16.867], [3.748, 2.097, 15.06], [9.287, 9.533, 19.617], [6.468, 3.549, 14.77], [0.79, 9.817, 13.884], [4.383, 6.392, 16.09], [1.889, 8.89, 15.322], [4.972, 9.95, 15.353], [7.545, 4.539, 17.561], [4.188, 6.646, 14.327], [7.345, 1.527, 13.184], [6.189, 3.074, 11.625], [8.93, 2.613, 15.497], [0.023, 5.828, 11.695], [1.19, 7.708, 16.472], [5.949, 1.336, 15.1], [9.594, 9.332, 10.921], [10.275, 0.072, 15.118], [2.383, 1.045, 17.207]]}, "structure_after_r2SCAN": {"cell_angstrom": [10.5, 10.5, 29.0], "elements": "O O O O O Si Si Si Si O Si Si O O O O O O O O Si Si O O Si Si O O O O Si O O Si Si O O Si O O Si Si Si Si O Si O O O O O O Si Si O O O Si O O O O O Si O O O O O Si O O Hf O Hf Hf Hf Hf O O O O O O O O O O O Hf O O O O O O O O O O O O O O Hf Hf Hf O O O O O Hf Hf Hf O O O O O Hf Hf Hf Hf Hf Hf O Hf O Hf Hf O O O O O Hf Hf O O Hf O O O Ti O O Ti Yb O O O Ti Ti O O O O O O O O Ti Yb Ti O O", "tags": "01101001111001001110010101100011110000111111101110000111000000000011100122111121112121122122212112121221121221212121121212212222112211112122211211111111111111111111111", "positions_angstrom": [[1.5, 6.109, 8.623], [0.184, 9.917, 12.229], [0.166, 7.572, 13.629], [9.453, 1.032, 5.296], [6.308, 5.715, 15.976], [4.208, 8.184, 6.301], [9.647, 2.476, 6.091], [5.285, 6.766, 13.164], [1.041, 6.552, 12.693], [3.645, 9.436, 10.516], [8.134, 4.781, 9.463], [3.072, 6.487, 8.489], [7.533, 4.379, 7.992], [0.165, 8.094, 9.962], [8.498, 3.562, 5.677], [2.8, 2.696, 7.615], [2.49, 1.72, 9.984], [1.345, 3.826, 10.827], [4.722, 7.846, 12.124], [9.347, 2.106, 7.654], [7.524, 4.675, 6.406], [10.346, 4.098, 11.391], [7.769, 8.031, 7.735], [4.069, 3.885, 10.612], [6.704, 9.218, 7.764], [0.037, 6.832, 8.963], [4.919, 0.936, 13.058], [3.265, 4.152, 5.531], [8.193, 6.123, 6.021], [9.105, 8.671, 5.495], [2.717, 2.996, 10.977], [9.11, 3.782, 10.335], [9.152, 0.229, 9.791], [5.552, 4.327, 11.18], [9.963, 10.041, 5.807], [0.976, 9.902, 5.288], [5.645, 8.907, 6.579], [2.952, 1.328, 8.48], [6.703, 4.982, 10.237], [2.92, 2.497, 12.504], [1.489, 4.901, 15.146], [3.48, 7.918, 11.114], [6.18, 1.383, 12.105], [3.392, 1.393, 13.581], [9.174, 6.016, 9.367], [2.338, 2.895, 6.058], [5.988, 0.438, 10.837], [3.648, 6.784, 9.975], [6.614, 7.463, 13.798], [3.351, 7.867, 7.654], [0.69, 3.065, 5.926], [9.98, 10.101, 7.429], [4.397, 5.188, 6.169], [4.951, 10.172, 9.842], [5.865, 9.052, 9.142], [4.392, 4.204, 16.78], [5.934, 4.643, 5.966], [2.359, 10.478, 5.903], [3.961, 5.355, 7.737], [3.424, 9.337, 5.481], [2.252, 0.192, 7.535], [2.692, 1.472, 5.308], [4.458, 0.77, 8.743], [8.807, 7.499, 6.628], [10.143, 7.243, 7.491], [4.354, 6.725, 5.554], [8.566, 8.143, 11.946], [9.989, 3.188, 12.665], [5.442, 5.341, 12.426], [9.003, 0.622, 8.211], [7.481, 0.161, 7.781], [2.13, 7.521, 11.952], [4.035, 4.233, 23.162], [5.185, 2.482, 23.586], [6.662, 8.242, 15.833], [3.514, 9.352, 16.883], [3.013, 2.654, 16.81], [7.614, 7.966, 19.505], [10.435, 2.492, 23.59], [9.398, 2.78, 19.673], [4.234, 10.058, 18.618], [1.374, 2.288, 20.018], [2.743, 2.49, 23.537], [0.122, 5.579, 15.73], [5.506, 4.234, 21.773], [10.482, 0.628, 18.078], [5.843, 1.898, 17.004], [5.504, 7.735, 21.77], [10.432, 9.491, 23.585], [2.471, 0.789, 19.276], [7.99, 9.489, 23.536], [8.032, 7.739, 21.579], [5.506, 0.737, 21.768], [4.77, 7.617, 16.952], [2.74, 9.487, 23.533], [8.552, 7.523, 15.24], [7.0, 6.003, 19.916], [2.784, 0.742, 21.578], [1.486, 9.587, 19.952], [2.782, 7.741, 21.573], [2.176, 7.994, 17.854], [5.182, 9.486, 23.583], [5.18, 5.984, 23.585], [3.978, 2.074, 18.861], [0.584, 4.106, 19.366], [1.37, 9.492, 22.06], [9.201, 0.617, 16.482], [8.033, 4.238, 21.581], [10.431, 5.988, 23.586], [1.848, 3.371, 15.286], [7.988, 5.992, 23.536], [1.642, 3.673, 17.836], [6.624, 2.486, 22.061], [9.291, 0.725, 19.626], [1.374, 2.492, 22.062], [8.399, 5.18, 13.726], [6.621, 2.521, 19.913], [8.035, 0.741, 21.58], [6.598, 9.574, 19.912], [7.992, 2.489, 23.538], [7.852, 4.156, 19.487], [4.033, 7.735, 23.159], [9.283, 7.738, 23.164], [5.773, 1.008, 18.848], [6.62, 5.985, 22.061], [9.286, 4.238, 23.165], [2.739, 5.99, 23.529], [4.038, 0.735, 23.161], [7.476, 7.651, 17.561], [8.376, 3.095, 13.796], [6.621, 9.487, 22.06], [0.254, 7.741, 21.774], [2.402, 0.138, 13.625], [7.902, 0.721, 18.246], [9.457, 5.203, 18.758], [10.271, 7.476, 17.515], [9.287, 0.741, 23.165], [0.673, 7.878, 19.302], [0.256, 0.744, 21.774], [2.784, 4.236, 21.576], [1.369, 5.99, 22.058], [1.164, 6.02, 19.927], [2.476, 5.868, 16.105], [0.254, 4.24, 21.772], [8.583, 7.001, 13.497], [7.582, 10.063, 15.801], [1.739, 5.418, 13.614], [6.18, 3.761, 16.398], [8.754, 5.945, 16.786], [3.884, 1.836, 15.06], [9.382, 8.947, 19.595], [6.499, 3.186, 14.721], [0.923, 9.555, 13.898], [4.463, 6.05, 16.125], [2.007, 8.649, 15.402], [5.046, 9.648, 15.615], [7.595, 4.094, 17.479], [4.268, 6.562, 14.39], [7.442, 1.275, 13.123], [6.225, 2.949, 11.723], [8.96, 2.278, 15.472], [-0.023, 5.724, 11.756], [1.22, 7.315, 16.377], [6.035, 0.962, 15.065], [9.624, 9.267, 10.952], [10.341, -0.252, 15.097], [2.49, 0.679, 17.17]]}, "run_times": ["melt and quench of 2 cells with the learned potential PET-MAD, 64 runs (167 atoms): 2,597 to 5,814 s each on 4 vCPUs (AMD EPYC, Intel Xeon).", "r²SCAN relaxation in VASP, 128 runs (167 atoms): 1,083 to 16,173 s each on 16 vCPUs (AMD EPYC, Intel Xeon).", "HSE06 single point in VASP, 4 runs (167 atoms): 1,856 to 2,210 s each on 16 vCPUs (AMD EPYC, Intel Xeon)."]}